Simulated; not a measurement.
{"title": "Si₃H₈(g) → SiH(SiH₃)₂* + H*, at the two atoms of one dimer (bare Si and bare Si) on otherwise H-covered Si(001)-2×1", "sort": "dissociative adsorption", "process": "epitaxy on Si from the vapour, or its doping, pretreatment or contamination", "equation": "Si₃H₈(g) → SiH(SiH₃)₂* + H*", "surface": "H-covered Si(001)-2×1: rows of dimers, eight to a cell. Each dangling bond bears H, except at the reacting site. The site is the two atoms of one dimer (Si and Si), which are bare. What it costs to uncover a site isn't counted. In the equation, * marks a group on the surface.", "molecules": ["trisilane"], "series": [{"series": "dissociative adsorption, as the reaction changes (crystal: Si; face: (001)-2×1; cover of the other sites: H; at the two atoms of one dimer (bare Si and bare Si))", "what_changes": "the reaction", "here": "Si₃H₈(g) → SiH(SiH₃)₂* + H*"}, {"series": "dissociative adsorption, as the cover of the other sites changes (reaction: Si₃H₈(g) → SiH(SiH₃)₂* + H*; crystal: Si; face: (001)-2×1; at the two atoms of one dimer (bare Si and bare Si))", "what_changes": "the cover of the other sites", "here": "H"}, {"series": "dissociative adsorption, as the crystal changes (reaction: Si₃H₈(g) → SiH(SiH₃)₂* + H*; face: (001)-2×1; cover of the other sites: H; site: the two atoms of one dimer)", "what_changes": "the crystal", "here": "Si, at the two atoms of one dimer (bare Si and bare Si)"}, {"series": "dissociative adsorption, as the face changes (reaction: Si₃H₈(g) → SiH(SiH₃)₂* + H*; crystal: Si; cover of the other sites: H)", "what_changes": "the face", "here": "(001)-2×1, at the two atoms of one dimer (bare Si and bare Si)"}, {"series": "dissociative adsorption, as the site changes (reaction: Si₃H₈(g) → SiH(SiH₃)₂* + H*; crystal: Si; face: (001)-2×1; cover of the other sites: H)", "what_changes": "the site", "here": "at the two atoms of one dimer (bare Si and bare Si)"}, {"series": "dissociative adsorption, as the site's atoms change (reaction: Si₃H₈(g) → SiH(SiH₃)₂* + H*; crystal: Si; face: (001)-2×1; cover of the other sites: H; site: the two atoms of one dimer)", "what_changes": "the site's atoms", "here": "at the two atoms of one dimer (bare Si and bare Si)"}], "method": {"slab": "The slab has 7 atomic layers, and was built at the bulk's r²SCAN+rVV10 lattice constants. Its lowest two layers are held, as is the underside's ending of H. The top's reconstruction and cover were chosen, and weren't tested against others. For this record DFT relaxed all but the 64 held atoms of the slab's 158 (Si₁₁₂H₄₆), in a periodic cell of 15.37 by 15.37 Å at 90° (2.36 nm²) that is 27.5 Å high.", "dft": "Plane-wave PAW DFT in our DFT code, with a cutoff of 510 eV (around which the plane waves fade out), the single k-point (0.25, 0.25), Gaussian smearing of 0.02 eV and a dipole correction. Each gas is one molecule in a box, at the same cutoff. Structures were converged on r²SCAN+rVV10's own forces, to 0.03 eV/Å unless a doubt says otherwise, by our optimiser, in which a learned potential only chooses the next point. Each energy is then a single point with a search for lower electronic states, magnetic ones included. The values in HSE06-D3(BJ), rev-vdW-DF2 and RPBE are such single points on r²SCAN+rVV10's structures, and not those methods' own minima or saddles. RPBE has no dispersion term, so can put a state that dispersion binds, as it does a large adsorbed molecule, far too high.", "search": "Paths were searched with the potential PET-MAD (PET-MAD-S 1.6, learned from r²SCAN without spin), with D3(BJ) added. From 2 choices of reacting atoms it relaxed 112 poses with the bonds half made, tried to climb from 19 of them to saddles, and drove the bonds from 10 other starts, and found 6 paths, repeats included. 3 of the lowest paths were then tried in DFT. The record gives one that runs downhill from the gas if there is one, and otherwise the lowest, preferring those without side reactions. Each saddle has a negative curvature in DFT, and was followed down on both sides. A lower path, or another reaction altogether, may exist. Any barrier between the gas and the path's start wasn't searched for in DFT.", "clusters": "A value “on a cluster” is the slab's in HSE06-D3(BJ), plus the named method's less HSE06-D3(BJ)'s on H20Si12, which is cut from each structure around the reacting atoms, with H on its 12 cut bonds. A gas is its own cluster. Those runs are our DFT code's, all-electron and scalar-relativistic, with the functionals in x2c-TZVPPall with added diffuse functions, and with no counterpoise correction. CCSD(T) is on restricted Hartree–Fock orbitals, with a frozen core and frozen natural orbitals, in x2c-TZVPPall, and MP2 adds the step to x2c-QZVPPall with diffuse functions, without extrapolating. Whatever the cluster leaves out, such as most of a molecule's binding by dispersion, stays the hybrid's. As a test of the cut, the change from r²SCAN+rVV10 to HSE06-D3(BJ) in the barrier differs by 0.02 eV between cluster and slab, or 8% of that value.", "zero_point_terms": "They are harmonic, from the vibrations of 17 atoms at and around the reacting bonds, with all the others held. Each is for r²SCAN+rVV10's own states, and needn't suit a method whose value is between others.", "warnings": "The optimiser's points go through the program's interface for dynamics, which can warn of a trajectory's energy whenever the search jumps to an unrelated structure. A real change of electronic state at a given structure shows against its single point, and is then listed as a doubt."}, "known_errors": ["This sort of step missed our check against measurements. Against 3 measured activation energies of hydrides' and HCl's sticking on Si(001) and Ge(001), with zero-point terms added and the lowest of our mechanisms for each, r²SCAN+rVV10 was off by 0.33 eV on average (98% of their mean size), and too low in each. On the same structures the error was 0.26 eV (77%) in HSE06-D3(BJ), 0.21 eV (62%) in rev-vdW-DF2, 0.19 eV (57%) in RPBE. An apparent activation energy of sticking is only a rough measure of the saddle's energy from the gas.", "In 94 random steps of this kind, a second search with two to four times the tries found a path more than 0.1 eV lower, or one with no barrier, in 6, where barriers averaged 1.0 eV. Six slower ones hadn't ended, and neither search can find a mechanism that wasn't among its routes.", "On our structures, mostly of non-metals, VASP's single points repeated 133 of r²SCAN+rVV10's barriers to 0.008 eV on average (1% of their mean size), and 159 reaction energies to 0.012 eV (1%). A finer k-mesh moved such values by under 0.01 eV on average (under 1%), and by 0.17 eV at most.", "Energies are electronic ones, extrapolated to no smearing, with no zero-point, thermal or entropy terms and no spin–orbit coupling. They hold for this slab and coverage, and the slab's size wasn't varied for this case."], "reacting_bonds": {"site_and_mechanism": "SiH(SiH₃)₂ goes to a surface Si atom and H to the other", "bonds_to_form": ["Si159–Si11", "H168–Si12"], "bonds_to_break": ["Si159–H168"]}, "outcome": "One saddle was found on the path.", "values": [{"quantity": "barrier", "definition": "The energy of the saddle less that of the adsorbed complex. The path itself starts 0.04 eV above the latter, and no barrier between those two was calculated.", "eV": {"r²SCAN+rVV10": 0.25, "CCSD(T) on a cluster": 0.36, "HSE06-D3(BJ)": 0.31, "rev-vdW-DF2": 0.27, "RPBE": 0.17, "ωB97M-V on a cluster": 0.41}, "agreement": "The slab's 3 methods with dispersion span 0.06 eV, or 24% of r²SCAN+rVV10's value.", "zero_point_term_to_add_eV": {"r²SCAN+rVV10": -0.04}}, {"quantity": "saddle's energy from the gas", "definition": "The energy of the saddle less that of the reactants apart. It's negative where the saddle lies below the gas's level.", "eV": {"r²SCAN+rVV10": -0.35, "CCSD(T) on a cluster": -0.28, "HSE06-D3(BJ)": -0.58, "rev-vdW-DF2": -0.31, "RPBE": 0.36, "ωB97M-V on a cluster": -0.36}, "agreement": "The slab's 3 methods with dispersion agree on the sign, and span 0.27 eV, or 77% of r²SCAN+rVV10's value. RPBE, without dispersion, has the opposite sign to r²SCAN+rVV10.", "zero_point_term_to_add_eV": {"r²SCAN+rVV10": -0.01}}, {"quantity": "reverse barrier", "definition": "The energy of the saddle less that of the path's end.", "eV": {"r²SCAN+rVV10": 2.34, "CCSD(T) on a cluster": 2.5, "HSE06-D3(BJ)": 2.33, "rev-vdW-DF2": 2.18, "RPBE": 2.05, "ωB97M-V on a cluster": 2.46}, "agreement": "The slab's 3 methods with dispersion span 0.16 eV, or 7% of r²SCAN+rVV10's value.", "zero_point_term_to_add_eV": {"r²SCAN+rVV10": -0.05}}, {"quantity": "largest rise", "definition": "Each method's own largest rise from one state to a later one, between the reactants and the products, among the states that it calculated. In r²SCAN+rVV10 it's from the adsorbed complex to the saddle.", "eV": {"r²SCAN+rVV10": 0.25, "CCSD(T) on a cluster": 0.36, "HSE06-D3(BJ)": 0.31, "rev-vdW-DF2": 0.27, "RPBE": 0.36, "ωB97M-V on a cluster": 0.41}, "agreement": "The slab's 3 methods with dispersion span 0.06 eV, or 24% of r²SCAN+rVV10's value.", "zero_point_term_to_add_eV": {"r²SCAN+rVV10": -0.04}}, {"quantity": "adsorption energy", "definition": "The energy of the adsorbed complex less that of the reactants apart. It's negative where the gas binds, before it reacts. Only places near the reacting sites were searched.", "eV": {"r²SCAN+rVV10": -0.6, "CCSD(T) on a cluster": -0.64, "HSE06-D3(BJ)": -0.89, "rev-vdW-DF2": -0.58, "RPBE": 0.19, "ωB97M-V on a cluster": -0.77}, "agreement": "The slab's 3 methods with dispersion agree on the sign, and span 0.31 eV, or 52% of r²SCAN+rVV10's value. RPBE, without dispersion, has the opposite sign to r²SCAN+rVV10.", "zero_point_term_to_add_eV": {"r²SCAN+rVV10": 0.03}}, {"quantity": "reaction energy", "definition": "The energy of the path's end less that of the reactants apart. It's negative where the step releases energy. The product is the minimum in which this path ends, and may not be the lowest.", "eV": {"r²SCAN+rVV10": -2.69, "CCSD(T) on a cluster": -2.78, "HSE06-D3(BJ)": -2.91, "rev-vdW-DF2": -2.49, "RPBE": -1.7, "ωB97M-V on a cluster": -2.81}, "agreement": "The slab's 3 methods with dispersion agree on the sign, and span 0.42 eV, or 16% of r²SCAN+rVV10's value. RPBE, without dispersion, has the same sign as r²SCAN+rVV10.", "zero_point_term_to_add_eV": {"r²SCAN+rVV10": 0.05}}], "rate_constants": {"about": "log₁₀ of rates in s⁻¹ over one saddle at one site, by harmonic transition-state theory. Each takes its method's energies, and r²SCAN+rVV10's quantum vibrations of the atoms that the zero-point terms cover, with those under 50 cm⁻¹ raised to that. The spread is that of the methods with dispersion. It isn't the whole error, since tunnelling, other paths, anharmonic motion and the other atoms' entropy are left out. None is given where a barrier is too low for the theory, or from a molecule that the method binds by under 3kT. They haven't been checked against measurements, and aren't rates of growth or etching.", "tables": [{"of": "From the gas over the saddle. It's for a free site and an ideal gas at 1 Torr, and holds while adsorbed molecules mostly desorb again. None is given where they would mostly fill the site.", "rates": [{"celsius": 400, "log10_per_second": {"r²SCAN+rVV10": 2.9, "CCSD(T) on a cluster": 2.3, "HSE06-D3(BJ)": 4.6, "rev-vdW-DF2": 2.6, "RPBE": -2.4, "ωB97M-V on a cluster": 2.9}, "spread_in_decades": 2.3}, {"celsius": 600, "log10_per_second": {"r²SCAN+rVV10": 2.4, "CCSD(T) on a cluster": 2.0, "HSE06-D3(BJ)": 3.7, "rev-vdW-DF2": 2.2, "RPBE": -1.6, "ωB97M-V on a cluster": 2.5}, "spread_in_decades": 1.7}, {"celsius": 800, "log10_per_second": {"r²SCAN+rVV10": 2.2, "CCSD(T) on a cluster": 1.9, "HSE06-D3(BJ)": 3.3, "rev-vdW-DF2": 2.0, "RPBE": -1.1, "ωB97M-V on a cluster": 2.2}, "spread_in_decades": 1.4}, {"celsius": 1000, "log10_per_second": {"r²SCAN+rVV10": 2.1, "CCSD(T) on a cluster": 1.8, "HSE06-D3(BJ)": 3.0, "rev-vdW-DF2": 1.9, "RPBE": -0.7, "ωB97M-V on a cluster": 2.1}, "spread_in_decades": 1.2}]}, {"of": "From the adsorbed complex over the saddle. The molecule can desorb instead, so this doesn't rank gases by how readily they react.", "rates": [{"celsius": 400, "log10_per_second": {"r²SCAN+rVV10": 11.4, "CCSD(T) on a cluster": 10.5, "HSE06-D3(BJ)": 10.9, "rev-vdW-DF2": 11.2, "RPBE": null, "ωB97M-V on a cluster": 10.2}, "spread_in_decades": 1.2}, {"celsius": 600, "log10_per_second": {"r²SCAN+rVV10": 11.8, "CCSD(T) on a cluster": 11.1, "HSE06-D3(BJ)": 11.4, "rev-vdW-DF2": 11.7, "RPBE": null, "ωB97M-V on a cluster": 10.8}, "spread_in_decades": 1.0}, {"celsius": 800, "log10_per_second": {"r²SCAN+rVV10": 12.0, "CCSD(T) on a cluster": 11.5, "HSE06-D3(BJ)": 11.7, "rev-vdW-DF2": 11.9, "RPBE": null, "ωB97M-V on a cluster": 11.3}, "spread_in_decades": 0.7}, {"celsius": 1000, "log10_per_second": {"r²SCAN+rVV10": 12.2, "CCSD(T) on a cluster": 11.8, "HSE06-D3(BJ)": 12.0, "rev-vdW-DF2": 12.1, "RPBE": null, "ωB97M-V on a cluster": 11.6}, "spread_in_decades": 0.6}]}, {"of": "Backwards from the path's end over the saddle.", "rates": [{"celsius": 400, "log10_per_second": {"r²SCAN+rVV10": -4.2, "CCSD(T) on a cluster": -5.4, "HSE06-D3(BJ)": -4.1, "rev-vdW-DF2": -3.0, "RPBE": -2.0, "ωB97M-V on a cluster": -5.1}, "spread_in_decades": 2.4}, {"celsius": 600, "log10_per_second": {"r²SCAN+rVV10": -0.2, "CCSD(T) on a cluster": -1.2, "HSE06-D3(BJ)": -0.2, "rev-vdW-DF2": 0.7, "RPBE": 1.4, "ωB97M-V on a cluster": -0.9}, "spread_in_decades": 1.9}, {"celsius": 800, "log10_per_second": {"r²SCAN+rVV10": 2.3, "CCSD(T) on a cluster": 1.5, "HSE06-D3(BJ)": 2.3, "rev-vdW-DF2": 3.0, "RPBE": 3.6, "ωB97M-V on a cluster": 1.7}, "spread_in_decades": 1.5}, {"celsius": 1000, "log10_per_second": {"r²SCAN+rVV10": 4.0, "CCSD(T) on a cluster": 3.3, "HSE06-D3(BJ)": 4.0, "rev-vdW-DF2": 4.6, "RPBE": 5.1, "ωB97M-V on a cluster": 3.5}, "spread_in_decades": 1.3}]}]}, "notes": ["HSE06-D3(BJ)'s values, and those on a cluster that build on them, are less sure, since the program warned of the surface before the step and the saddle (dispersion reference change)."], "states": {"about": "All of these are r²SCAN+rVV10's, unless a key names another method. An atom's number is its place in the cell, and a bonded neighbour is any atom within about 1.3 times the sum of the covalent radii, which at a saddle can be a mere contact. Energies count from the surface before the step, with any arriving gas far away. An imaginary wavenumber is from DFT's curvature along a direction that the optimiser's model gave, so its size is a lower limit. Stiff vibrations are the harmonic ones above 1300 cm⁻¹, of the atoms around the reacting bonds alone. Bader's charges are left out where their basins were doubtful, and on a slab with covalent bonds between like atoms, where their signs can mislead. Löwdin's are on another scale, and are too positive by the electrons that their orbitals miss, as their mean shows. A slab's gap and edges are those of the whole thin slab at its k-points, surface states and underside included, so they aren't the material's own. Those points omit Γ, so they can overstate even the slab's gap, and serve only to compare states. Where a molecule has no bound empty level, its LUMO is a state of its box. The dipole is the whole cell's, and is positive where its positive end is on top.", "in_order": [{"state": "the surface before the step", "is": "a minimum", "bonded_neighbours_Å": {"Si11": "Si12 2.30, Si23 2.38, Si27 2.38", "Si12": "Si11 2.30, Si28 2.33, Si24 2.33"}, "loewdin_charges_e": {"Si11": -0.14, "Si12": 0.22, "mean of all atoms": 0.04}, "gap_eV": {"r²SCAN+rVV10": 1.17, "HSE06-D3(BJ)": 1.56}, "band_edges_from_the_vacuum_eV": {"r²SCAN+rVV10": {"highest_filled": -5.15, "lowest_empty": -3.97}, "HSE06-D3(BJ)": {"highest_filled": -5.33, "lowest_empty": -3.77}}, "dipole_e_Å": 0.14}, {"state": "the arriving gas", "is": "a molecule of Si₃H₈", "lengths_Å": {"Si159–H168": 1.49}, "stiff_vibrations_per_cm": [2191, 2198, 2209, 2213, 2217, 2218, 2220, 2222], "bonded_neighbours_Å": {"Si159": "H169 1.49, H168 1.49, Si160 2.34, Si164 2.34", "H168": "Si159 1.49"}, "loewdin_charges_e": {"Si159": 0.24, "H168": -0.06, "mean of all atoms": 0.05}, "homo_lumo_gap_eV": {"r²SCAN+rVV10": 6.35, "HSE06-D3(BJ)": 6.88}}, {"state": "the adsorbed complex", "is": "a minimum off the path, the lowest that was found with the gas whole, which may lie at another site", "energy_eV": -0.6, "lengths_Å": {"Si159–H168": 1.48, "H165–Si11": 1.75, "Si164–Si11": 2.91}, "stiff_vibrations_per_cm": [1716, 2141, 2165, 2170, 2216, 2220, 2230, 2246], "bonded_neighbours_Å": {"Si11": "H165 1.75, Si27 2.35, Si23 2.35, Si12 2.37, Si164 2.91", "Si159": "H168 1.48, H169 1.50, Si164 2.33, Si160 2.34", "Si164": "H167 1.48, H166 1.49, H165 1.58, Si159 2.33, Si11 2.91", "H165": "Si164 1.58, Si11 1.75", "H168": "Si159 1.48"}, "loewdin_charges_e": {"Si11": 0.25, "Si159": 0.24, "Si164": 0.51, "H165": -0.07, "H168": -0.06, "mean of all atoms": 0.04}, "gap_eV": {"r²SCAN+rVV10": 1.55, "HSE06-D3(BJ)": 1.98}, "dipole_e_Å": 0.39, "other_bonds_since_the_reactants": "Si11–Si164 and Si11–H165 formed"}, {"state": "the path's start", "is": "a minimum", "energy_eV": -0.56, "lengths_Å": {"Si159–Si11": 3.63, "H168–Si12": 1.77, "Si159–H168": 1.57}}, {"state": "the saddle", "is": "a saddle", "energy_eV": -0.35, "lengths_Å": {"Si159–Si11": 2.89, "H168–Si12": 1.61, "Si159–H168": 1.72}, "angles_deg": {"H168–Si159–Si11": 79, "Si159–H168–Si12": 115}, "imaginary_wavenumber_per_cm": 107, "stiff_vibrations_per_cm": [1608, 2165, 2187, 2191, 2203, 2206, 2228, 2241], "bonded_neighbours_Å": {"Si11": "Si23 2.38, Si27 2.38, Si12 2.38, Si159 2.89", "Si12": "H168 1.61, Si24 2.35, Si28 2.35, Si11 2.38, Si159 2.81", "Si159": "H169 1.49, H168 1.72, Si164 2.33, Si160 2.37, Si12 2.81, Si11 2.89", "H168": "Si12 1.61, Si159 1.72"}, "loewdin_charges_e": {"Si11": -0.2, "Si12": 0.22, "Si159": 0.35, "H168": -0.06, "mean of all atoms": 0.04}, "gap_eV": {"r²SCAN+rVV10": 1.55, "HSE06-D3(BJ)": 1.97}, "dipole_e_Å": 0.35}, {"state": "the path's end", "is": "a minimum", "energy_eV": -2.69, "lengths_Å": {"Si159–Si11": 2.35, "H168–Si12": 1.49, "Si159–H168": 4.04}, "stiff_vibrations_per_cm": [2154, 2155, 2199, 2202, 2210, 2212, 2217, 2220], "bonded_neighbours_Å": {"Si11": "Si159 2.35, Si23 2.36, Si27 2.36, Si12 2.41", "Si12": "H168 1.49, Si28 2.36, Si24 2.36, Si11 2.41", "Si159": "H169 1.49, Si160 2.34, Si164 2.34, Si11 2.35", "H168": "Si12 1.49"}, "loewdin_charges_e": {"Si11": 0.02, "Si12": 0.15, "Si159": 0.09, "H168": -0.05, "mean of all atoms": 0.04}, "gap_eV": {"r²SCAN+rVV10": 1.97, "HSE06-D3(BJ)": 2.42}, "dipole_e_Å": 0.22}]}, "structures": {"about": "Positions in Å of the reacting groups and the atoms that hold them, with the vacuum along +z. The slab is periodic in its plane, so two bonded atoms may be printed a cell apart. The minima and saddles are r²SCAN+rVV10's.", "the path's start": "Si11 8.22 7.69 15.27; Si12 10.53 7.68 14.70; Si23 7.81 5.84 13.81; Si24 11.42 5.73 13.74; Si27 7.80 9.54 13.81; Si28 11.41 9.64 13.75; Si159 10.97 7.21 17.59; Si160 13.07 6.80 18.55; H161 13.83 5.85 17.71; H162 13.82 8.07 18.68; H163 12.86 6.21 19.90; Si164 9.59 8.82 18.59; H165 8.31 8.21 18.99; H166 10.30 9.31 19.80; H167 9.40 9.95 17.66; H168 11.44 7.80 16.21; H169 10.30 5.93 17.27", "the saddle": "Si11 8.29 7.69 15.18; Si12 10.63 7.69 14.73; Si23 7.80 5.81 13.80; Si24 11.42 5.72 13.73; Si27 7.80 9.57 13.80; Si28 11.42 9.67 13.74; Si159 10.04 7.21 17.43; Si160 12.10 7.04 18.60; H161 13.04 6.19 17.83; H162 12.70 8.39 18.76; H163 11.89 6.44 19.95; Si164 8.58 8.64 18.55; H165 7.21 8.07 18.44; H166 8.96 8.80 19.99; H167 8.65 9.97 17.91; H168 11.18 7.72 16.24; H169 9.60 5.81 17.21", "the path's end": "Si11 8.38 7.68 14.99; Si12 10.80 7.69 14.99; Si23 7.81 5.76 13.74; Si24 11.42 5.77 13.77; Si27 7.79 9.61 13.77; Si28 11.42 9.61 13.77; Si159 7.37 7.39 17.09; Si160 8.97 6.67 18.63; H161 9.76 5.54 18.07; H162 9.89 7.79 18.93; H163 8.33 6.22 19.90; Si164 6.23 9.29 17.83; H165 5.63 10.00 16.67; H166 5.14 8.91 18.77; H167 7.15 10.22 18.52; H168 11.34 7.69 16.38; H169 6.36 6.30 16.91"}, "run_times": ["relaxations with the learned potential PET-MAD and D3(BJ) (158 atoms): 36 s on 8 vCPUs (Intel Xeon).", "search for the step's paths with the learned potential PET-MAD and D3(BJ) (169 atoms): 5,132 s on 16 vCPUs (AMD EPYC).", "r²SCAN+rVV10 relaxation in our DFT code, with the learned potential PET-MAD choosing the steps, 4 runs (158 to 169 atoms): 67 to 156 s each on 16 vCPUs (AMD EPYC).", "r²SCAN+rVV10 single point in our DFT code, with a search for lower electronic states, 7 runs (158 to 169 atoms): 142 to 238 s each on 16 vCPUs (AMD EPYC).", "r²SCAN+rVV10 relaxation of a molecule in our DFT code, with the learned potential PET-MAD choosing the steps (11 atoms): 22 s on 8 vCPUs (AMD EPYC).", "r²SCAN+rVV10 single point of a molecule in our DFT code, with a search for lower electronic states (11 atoms): 31 s on 8 vCPUs (AMD EPYC).", "r²SCAN+rVV10 search for saddles and their ends in our DFT code, with the learned potential PET-MAD choosing the steps (169 atoms): 1,543 s on 16 vCPUs (Intel Xeon).", "rev-vdW-DF2 single point of a molecule in our DFT code, with a search for lower electronic states (11 atoms): 13 s on 8 vCPUs (AMD EPYC).", "RPBE single point of a molecule in our DFT code, with a search for lower electronic states (11 atoms): 8 s on 8 vCPUs (AMD EPYC).", "HSE06-D3(BJ) single point of a molecule in our DFT code, with a search for lower electronic states (11 atoms): 28 s on 8 vCPUs (AMD EPYC).", "rev-vdW-DF2 single point in our DFT code, with a search for lower electronic states (158 atoms): 67 s on 16 vCPUs (AMD EPYC).", "RPBE single point in our DFT code, with a search for lower electronic states (158 atoms): 57 s on 16 vCPUs (AMD EPYC).", "HSE06-D3(BJ) single point in our DFT code, with a search for lower electronic states (158 atoms): 22 s on one H200.", "rev-vdW-DF2 single points on 3 structures in our DFT code, with a search for lower electronic states (169 atoms): 248 s on 16 vCPUs (AMD EPYC).", "RPBE single points on 3 structures in our DFT code, with a search for lower electronic states (169 atoms): 158 s on 16 vCPUs (AMD EPYC).", "HSE06-D3(BJ) single points on 3 structures in our DFT code, with a search for lower electronic states (169 atoms): 68 s on one H200.", "r²SCAN+rVV10 force constants by finite differences in our DFT code, 4 runs (158 to 169 atoms): 352 to 1,839 s each on 16 vCPUs (AMD EPYC).", "r²SCAN+rVV10 force constants by finite differences in our DFT code (11 atoms): 328 s on 8 vCPUs (AMD EPYC).", "single points of a molecule or a capped cluster in HSE06-D3(BJ), ωB97M-V, r²SCAN+rVV10, in a triple-zeta basis, in our DFT code, 5 runs (11 to 32 atoms): 5 to 72 s each on 8 vCPUs (AMD EPYC).", "CCSD(T) of a molecule or a capped cluster in a triple-zeta basis, with MP2 in a quadruple-zeta one, in our DFT code, 4 runs (21 to 32 atoms): 60 to 485 s each on 32 vCPUs (AMD EPYC, Intel Xeon).", "CCSD(T) of a molecule or a capped cluster in a triple-zeta basis, with MP2 in a quadruple-zeta one, in our DFT code (11 atoms): 20 s on 8 vCPUs (AMD EPYC)."]}